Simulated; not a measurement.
{"formula": "La2Ag2Ga3", "space_group": "C2/m", "property": "electric field gradients and quadrupole couplings", "method": {"name": "r²SCAN", "program": "dft", "known_error": "In our tests on 74 crystals, 83 quadrupole couplings of various elements lay typically 10% from the measured ones, and within 25% four times in five, though small ones can be far off."}, "notes": ["The gradients are for atoms at rest. Vzz is the tensor's principal value of largest size. A coupling is the size of eQVzz/h, for the isotope's tabulated quadrupole moment Q (Stone, IAEA, INDC(NDS)-0833, 2021). A site's number counts its element's sites in the structure's order."], "caution": "Some of these results are doubtful; see the notes after them.", "values": {"sites": {"La": {"Vzz_1e21_V_per_m2": 3.3, "asymmetry": 0.26, "isotope": "139La", "quadrupole_coupling_size_MHz": 16.4, "highest_NQR_line_MHz": 3.5}, "Ag": {"Vzz_1e21_V_per_m2": -3.49, "asymmetry": 0.19}, "Ga1": {"Vzz_1e21_V_per_m2": -5.26, "asymmetry": 0.95, "Vzz_axis": "at 65° to its shortest bond (to Ga)", "isotope": "69Ga", "quadrupole_coupling_size_MHz": 21.8, "highest_NQR_line_MHz": 12.4}, "Ga2": {"Vzz_1e21_V_per_m2": -3.85, "asymmetry": 0.38, "Vzz_axis": "along b", "isotope": "69Ga", "quadrupole_coupling_size_MHz": 15.9, "highest_NQR_line_MHz": 8.14}}}, "structure": {"cell": {"a": 10.856, "b": 4.628, "c": 6.703, "beta": 111.78}, "sites": [["La", "4i", 0.345, 0, 0.2263], ["Ag", "4i", 0.3501, 0, 0.7327], ["Ga", "2a", 0, 0, 0], ["Ga", "4i", 0.0888, 0, 0.4175]], "relaxed_in": "r²SCAN", "starting_structure": "a calculated one from the Alexandria database"}, "ground_state": {"method": "r²SCAN", "program": "dft", "energy_above_hull_meV_per_atom": 132, "magnetic_order": "none"}, "notes_on_the_results": {"notes": ["By Löwdin's projections, Ga1's p orbital along the axis of Vzz holds 0.89 electrons, and the two across it 0.79 each on average; Ga2's p orbital along the axis of Vzz holds 0.88 electrons, and the two across it 0.76 each on average. These counts move charge from anions to cations, so they compare only between sites with like neighbours, and to about 0.03 electron. In our tests an imbalance of under 0.2 electron followed the gradient poorly.", "At La and Ag, a coarser mesh of k-points may change the gradient by up to a quarter, or by 0.04 × 10²¹ V/m² where it is small.", "Where the asymmetry is near 1, Vzz's sign and axis say little."]}, "run_times": {"this_property": ["r²SCAN single point with electric field gradients, 2 runs (7 atoms): 24 s (2,800 k-points) and 24 s (1,200 k-points) on 16 vCPUs.", "r²SCAN single point (7 atoms, 576 k-points): 10 s on 16 vCPUs (AMD EPYC).", "Together these used 15 vCPU-minutes."]}}